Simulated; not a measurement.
{"formula": "LaF3", "space_group": "P-3c1", "property": "Bader charges", "method": {"name": "r²SCAN, with Bader's analysis of the density", "program": "our DFT code", "known_error": "In our tests on over 100 crystals, our DFT code's and VASP's mean charges of an element differed by 0.01 e in the median, and by about 0.3 e at most, in perchlorates, where our DFT code's match a calculation with all the electrons."}, "notes": ["A Bader charge is not an oxidation state: in a salt it's usually smaller, and in an alloy it also counts how the atoms share the space.", "Our own script averages the atoms' charges, and gives any maximum of the density on a bond between two like atoms of a non-metal or metalloid to those atoms.", "The remaining notes are on the crystal's structure and ground state.", "The gap of a halide in r²SCAN is typically 25 to 35% too narrow, by our tests."], "structure": {"cell": {"a": 7.184, "c": 7.35}, "sites": [["La", "6f", 0.3419, 0, 0.25], ["F", "2a", 0, 0, 0.25], ["F", "4d", "1/3", "2/3", 0.1828], ["F", "12g", 0.0562, 0.3678, 0.9187]], "relaxed_in": "r²SCAN", "starting_structure": "a measured one from the Crystallography Open Database"}, "values": {"mean_charges_e": {"La": 2.41, "F": -0.8}, "mean_basin_volumes_Å3": {"La": 16.9, "F": 12.6}}, "ground_state": {"method": "r²SCAN", "program": "our DFT code", "energy_above_hull_meV_per_atom": 0, "magnetic_order": "none"}, "run_times": {"this_property": ["Our DFT code, r²SCAN single point with Bader charges (24 atoms, 135 k-points): 20 s on 4 vCPUs (AMD EPYC)."]}}